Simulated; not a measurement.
{"formula": "Ta4W5Mo4", "space_group": "C2/m", "property": "electric field gradients and quadrupole couplings", "method": {"name": "r²SCAN", "program": "dft", "known_error": "In our tests on 74 crystals, 83 quadrupole couplings of various elements lay typically 10% from the measured ones, and within 25% four times in five, though small ones can be far off."}, "notes": ["The gradients are for atoms at rest. Vzz is the tensor's principal value of largest size. A coupling is the size of eQVzz/h, for the isotope's tabulated quadrupole moment Q (Stone, IAEA, INDC(NDS)-0833, 2021). A site's number counts its element's sites in the structure's order.", "Spin–orbit coupling is left out, which can move the gradients at and beside Ta and W. In our tests it moved some heavy elements' by next to nothing, and Bi's in Bi₂Se₃ by over half.", "We haven't compared a gradient at W1, W2 and W3 with measurement, so the known error doesn't cover it."], "caution": "Some of these results are doubtful; see the notes after them.", "values": {"sites": {"Ta1": {"Vzz_1e21_V_per_m2": 3.42, "asymmetry": 0.09, "isotope": "181Ta", "quadrupole_coupling_size_MHz": 262, "highest_NQR_line_MHz": 56.1}, "Ta2": {"Vzz_1e21_V_per_m2": -3.6, "asymmetry": 0.61, "isotope": "181Ta", "quadrupole_coupling_size_MHz": 276, "highest_NQR_line_MHz": 56.8}, "W1": {"Vzz_1e21_V_per_m2": -7.44, "asymmetry": 0.95}, "W2": {"Vzz_1e21_V_per_m2": 1.86, "asymmetry": 0.96}, "W3": {"Vzz_1e21_V_per_m2": -2.6, "asymmetry": 0.09}, "Mo1": {"Vzz_1e21_V_per_m2": 1.57, "asymmetry": 0.39, "Vzz_axis": "towards a neighbouring Ta", "isotope": "95Mo", "quadrupole_coupling_size_MHz": 0.837, "highest_NQR_line_MHz": 0.244}, "Mo2": {"Vzz_1e21_V_per_m2": 2.01, "asymmetry": 0.05, "Vzz_axis": "at 35° to its shortest bond (to Ta)", "isotope": "95Mo", "quadrupole_coupling_size_MHz": 1.07, "highest_NQR_line_MHz": 0.32}}}, "structure": {"cell": {"a": 13.188, "b": 4.527, "c": 8.319, "beta": 121.11}, "sites": [["Ta", "4i", 0.0764, 0, 0.6982], ["Ta", "4i", 0.3811, 0, 0.4615], ["W", "2a", 0, 0, 0], ["W", "4i", 0.3098, 0, 0.7707], ["W", "4i", 0.4604, 0, 0.1482], ["Mo", "4i", 0.1537, 0, 0.3821], ["Mo", "4i", 0.2307, 0, 0.076]], "relaxed_in": "r²SCAN", "starting_structure": "a calculated one from the Alexandria database"}, "ground_state": {"method": "r²SCAN", "program": "dft", "energy_above_hull_meV_per_atom": 50, "magnetic_order": "none"}, "notes_on_the_results": {"notes": ["At Mo1, a coarser mesh of k-points changes the gradient by 10%.", "At Mo2, a coarser mesh of k-points changes the gradient by 11%.", "By Löwdin's projections, Mo1's d orbitals hold 5.37 electrons, and dxy + dx²−y² − (dxz + dyz)/2 − dz² is −0.07, with z along the axis of Vzz; Mo2's d orbitals hold 5.30 electrons, and dxy + dx²−y² − (dxz + dyz)/2 − dz² is −0.06, with z along the axis of Vzz. These counts move charge from anions to cations, so they compare only between sites with like neighbours, and to about 0.03 electron. A positive imbalance makes Vzz more positive, but uneven p orbitals, which aren't counted, often outweigh it.", "At Ta1, Ta2, W1, W2 and W3, a coarser mesh of k-points may change the gradient by up to a quarter, or by 0.04 × 10²¹ V/m² where it is small.", "Where the asymmetry is near 1, Vzz's sign and axis say little."]}, "run_times": {"this_property": ["r²SCAN single point with electric field gradients, 2 runs (13 atoms): 13 s (450 k-points) and 16 s (980 k-points) on 16 vCPUs (AMD EPYC).", "r²SCAN single point (13 atoms, 450 k-points): 17 s on 16 vCPUs (AMD EPYC).", "Together these used 12 vCPU-minutes."]}}